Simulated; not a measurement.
{"material": "amorphous Sb₁₃Te₈₇", "nominal_atomic_percent": {"Sb": 13.0, "Te": 87.0}, "how_its_cells_were_made": "A learned potential (a NEP) cooled 6 melts of about 100 atoms (starting temperature 1200 K) at 0.7 to 2.1 K/ps, under 0.3 GPa, and another, PET-MAD, annealed them. VASP, in r²SCAN+rVV10 without spin, then relaxed each glass's atoms and volume at 0 K. The melts were cooled under a load, which was chosen to bring six trial glasses near their measured densities. So fast a quench leaves more disorder than a real glass has, and the composition may really crystallise or unmix.", "cell": "Number 6 of 6. One cell's values scatter about the glass's.", "atoms_in_the_cell": {"Sb": 12, "Te": 85}, "structure": {"method": "A learned potential's quench, last relaxed in r²SCAN+rVV10 by our DFT code.", "cubic_cell_side_angstrom": 15.219, "positions_angstrom": {"Sb": [[1.42, 9.79, 15.1], [12.0, 2.71, 6.88], [8.24, 5.92, 2.37], [11.44, 13.78, 7.94], [14.71, 7.21, 2.38], [6.04, 9.83, 6.23], [9.98, 8.73, 5.7], [11.88, 10.9, 12.02], [3.46, 14.59, 0.12], [6.34, 9.05, 0.33], [13.87, 3.28, 2.66], [13.28, 6.57, 6.19]], "Te": [[12.24, 1.17, 1.23], [1.19, 2.0, 10.03], [13.95, 4.49, 7.95], [4.51, 14.38, 11.13], [7.04, 11.7, 13.67], [5.25, 5.27, 14.79], [5.02, 14.9, 7.17], [14.7, 12.21, 12.89], [8.9, 12.37, 4.82], [0.7, 13.87, 6.32], [1.65, 12.28, 1.34], [13.07, 4.03, 11.05], [2.42, 5.53, 15.16], [6.42, 3.46, 5.74], [3.88, 4.47, 5.06], [2.35, 8.64, 2.28], [7.52, 2.47, 11.95], [4.16, 13.68, 3.63], [12.92, 10.32, 5.8], [7.36, 7.43, 5.66], [2.3, 2.61, 7.57], [4.82, 2.95, 12.83], [13.81, 14.38, 14.59], [0.56, 7.99, 11.76], [1.47, 4.62, 10.93], [9.53, 9.57, 10.76], [12.98, 2.64, 13.47], [14.1, 12.4, 1.26], [1.92, 10.66, 10.23], [8.71, 8.22, 13.0], [10.96, 7.17, 7.79], [10.6, 11.99, 14.43], [3.75, 8.96, 13.76], [9.13, 10.87, 7.36], [14.33, 1.8, 5.25], [6.89, 13.76, 8.86], [13.11, 14.38, 4.81], [6.61, 14.88, 4.83], [3.52, 11.95, 8.37], [7.2, 14.98, 12.72], [15.12, 9.63, 3.88], [3.55, 8.55, 5.54], [5.73, 1.32, 0.07], [12.89, 8.56, 13.49], [13.75, 12.17, 8.53], [4.9, 10.78, 2.07], [0.42, 5.33, 4.2], [6.7, 6.59, 11.74], [10.19, 13.36, 10.55], [11.51, 11.85, 3.84], [14.88, 8.45, 7.64], [7.21, 6.95, 9.03], [10.79, 6.26, 14.15], [1.86, 1.52, 1.23], [5.7, 9.34, 9.03], [11.16, 9.59, 0.61], [1.83, 3.09, 14.0], [10.41, 4.91, 11.01], [2.29, 0.27, 4.51], [11.04, 0.58, 11.75], [9.47, 4.03, 8.52], [4.26, 4.76, 10.48], [9.71, 15.21, 14.13], [4.48, 11.64, 12.49], [8.59, 4.62, 15.09], [12.76, 0.86, 8.9], [15.1, 13.6, 10.53], [8.93, 1.13, 6.23], [4.95, 2.32, 8.51], [2.3, 15.06, 12.8], [5.54, 6.84, 2.06], [10.89, 0.59, 3.61], [8.84, 14.08, 2.28], [1.98, 11.38, 6.11], [8.19, 1.44, 8.98], [13.53, 8.18, 10.07], [4.49, 2.65, 2.2], [3.3, 6.3, 7.11], [13.25, 4.87, 15.18], [8.75, 9.34, 2.07], [6.44, 12.94, 0.94], [11.5, 4.42, 3.81], [11.82, 7.03, 2.95], [7.33, 3.25, 3.08], [3.0, 8.1, 9.98]]}}, "density": {"method": "The volume that VASP's r²SCAN+rVV10 gave after the learned potential's quench.", "known_error": "It was about 4% under the measured density in 32 chalcogenide glasses and films.", "g_per_cm3": 5.8}, "thermal_conductivity": {"method": "Calculated by the harmonic theory of Allen and Feldman, in r²SCAN+rVV10 without spin, by our plane-wave PAW DFT code. That relaxed the cell's atoms again at its volume, to 0.003 eV/Å, and found its force constants by perturbation theory, at 300 eV and Γ. They were interpolated to 4×4×4 wavevectors. The long-ranged forces of the Born charges are left out in this cell, where the filled and empty levels at that k-point, which may be a defect's, lie within 0.5 eV, and the levels there are smeared by 0.05 eV. A mode's diffusivity sums its couplings to the others by the heat flux, and we gave that sum's delta function a Gaussian's standard deviation of 0.26 meV, which is four spacings of the lower half of the modes. The modes have Bose–Einstein statistics, and the structure is frozen at every temperature. Anharmonicity, the long free paths of sound waves, any electrons' heat and a film's interfaces are left out.", "known_error": "It usually reads low, and it failed its check on changes. For about 35 chalcogenide glasses and films at room temperature, it gave a median of about 0.75 of the measured value, and 0.6 to 1.15 for eight in ten. Most bulk selenides read about 0.7, as did Ge₂Sb₂Te₅, the best-measured film, while one laboratory's films and two Te-rich glasses mostly read high. It followed the changes among bulk Ge–Ga–Se glasses, but among like tellurides it did worse than assuming none. Other temperatures are unchecked, and many such glasses soften or crystallise below 600 K.", "at_300_k_w_per_m_k": 0.141, "along_x_y_and_z_at_300_k_w_per_m_k": [0.133, 0.145, 0.145], "by_temperature_w_per_m_k": {"100 K": 0.133, "150 K": 0.138, "200 K": 0.14, "250 K": 0.141, "300 K": 0.141, "400 K": 0.142, "500 K": 0.142, "600 K": 0.142}}, "notes_on_the_results": {"remarks": ["4 of the 6 melts showed Bragg peaks at first, and ended amorphous only when cooled again, faster."]}, "run_times": ["r²SCAN+rVV10 relaxation, perturbation theory and Allen–Feldman sums in our DFT code (97 atoms): 3,022 s on 16 vCPUs (AMD EPYC)."]}